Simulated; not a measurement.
{"formula": "Cs2ReI2Br4", "space_group": "I4/mmm", "property": "magnetic ground state among collinear orders", "method": {"name": "r²SCAN+rVV10", "program": "dft", "known_error": "On insulators without a U in our tests, it told rightly whether a magnet has a net moment or is an antiferromagnet in 124 of 135, missed measured ordered moments by 0.4 μB on average, and gave an order to 9 of 22 that really have none. Its competing phases and elements may have used any of our builds. Put on one zero, their energies agreed within 0.13 meV per atom in nine of ten, but about one magnetic run in fifty ended in another state."}, "notes": ["The moments are spins alone, and a site's is that within a sphere whose radius is about 0.4 of its atom's shortest bond. That holds only a third to three quarters of a 4d or 5d ion's spin.", "The values with spin–orbit coupling rest on a further run, with no atom moved and the spins started along c. All the others leave it out.", "Without a U, the gap in r²SCAN+rVV10 of a compound with moments on an open d shell can be several times too narrow.", "With spin–orbit coupling a gap in r²SCAN+rVV10 is usually too narrow, so it needn't be nearer the real one than the gap without.", "The magnetic orders were compared without spin–orbit coupling, which is strong on Re, and can change which is lowest."], "caution": "Some of these results are doubtful; see the notes after them.", "values": {"magnetic_order": "antiferromagnetic", "kind_of_order_is_decided_in_this_method": true, "net_moment_μB_per_formula_unit": 0.0, "site_moments_μB": {"Re": [1.97, -1.97], "Br": [0.04, -0.04]}, "with_spin_orbit": {"sizes_of_spin_moments_μB": {"Re": 1.92}}, "without_it_on_the_same_k_points": {"sizes_of_spin_moments_μB": {"Re": 1.97}}, "list_of_orders": [{"order": "the ground state's order (spins opposed in all of the Re–Re pairs at 7.68 Å)", "energy_meV_per_magnetic_atom": -16.5}, {"order": "spins opposed in half of the Re–Re pairs at 7.68 Å", "energy_meV_per_magnetic_atom": -11.0}, {"order": "parallel spins", "energy_meV_per_magnetic_atom": 0}, {"order": "no moments", "energy_meV_per_magnetic_atom": 1299}]}, "structure": {"cell": {"a": 7.832, "c": 10.594}, "sites": [["Cs", "4d", 0, 0.5, 0.25], ["Re", "2a", 0, 0, 0], ["I", "4e", 0, 0, 0.2579], ["Br", "8h", 0.228, 0.228, 0]], "relaxed_in": "r²SCAN+rVV10", "starting_structure": "a calculated one, made by putting other elements into a structure from the Materials Project or the Crystallography Open Database and relaxing it with the learned potential PET-OMat"}, "ground_state": {"method": "r²SCAN+rVV10", "program": "dft", "energy_above_hull_meV_per_atom": 8}, "notes_on_the_results": {"notes": ["By their coarse meshes of k-points, the list's energies can be several meV off.", "Spins are opposed in all of the Re–Re pairs at 7.66 Å and in none at 7.83 Å. The spins form alternating (001) layers, 5.3 Å apart. With its spins parallel, the net moment is 3.00 μB per formula unit, which counts the spin outside the spheres too.", "This is the lowest state found from four collinear starts. The list's distances and energies, per Re, are from rougher runs with fewer k-points, on the structure relaxed from parallel spins. With the two compared states relaxed and with the full k-points, this state lies 16.9 meV per Re below parallel spins. In the list, the state at +1299 is a metal."]}}